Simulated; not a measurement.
{"material": "amorphous As₃₂Sb₁₅Te₂₉.₇S₂₃.₃", "family": "chalcogenide glasses", "design": {"Ge": 0, "As": 32, "Sb": 15, "Si": 0, "Ga": 0, "chalcogens": {"Te": 56, "S": 44}}, "nominal_atomic_percent": {"As": 32, "Sb": 15, "Te": 29.68, "S": 23.32}, "method": "One small cell of this glass, which a learned potential quenched from the melt. r²SCAN-D3 in the DFT code relaxed the atoms without spin, in a cell whose volume the potential had set, and HSE06 was run on the result. A gap lies between a cell's highest filled and lowest empty levels at Γ. The gap without tail states leaves about four orbitals per hundred atoms out of each band. The formation energy is from the elements' crystals, with no correction. The quench is many orders of magnitude faster than any real melt's, and the glass has no hydrogen or pores, so a deposited film may be denser or lighter. This composition may crystallise or unmix when it is really melted. In tests r²SCAN-D3 lowered the potential's resting cells by 20 to 75 meV/atom, so the potential's structures are approximate. No glass with Sb and without Ge was compared with measurements. In such selenides this potential has given Sb four Se at 2.72 Å, where measured Ge–Ga–Sb–Se glasses have three at 2.58 Å, so this network may be its artefact.", "check_against_measurements": "None of these values has been checked against measurements.", "atoms_in_the_cell": {"As": 26, "S": 19, "Sb": 12, "Te": 24}, "shows_crystalline_order": false, "formation_energy_ev_per_atom": -0.008, "r2scan_gap_ev": 0.573, "r2scan_gap_without_tail_states_ev": 1.406, "hse06_gap_ev": 0.857, "hse06_gap_without_tail_states_ev": 1.787, "relaxation": {"converged": true, "steps": 21, "energy_change_ev": -1.647, "largest_force_left_ev_per_angstrom": 0.05}, "structure_from_the_learned_potential": {"cubic_cell_side_angstrom": 13.519, "positions_angstrom": {"As": [[9.981, 4.658, 2.841], [7.798, 5.132, 1.604], [3.033, 3.413, 12.481], [12.577, 4.764, 5.293], [6.251, 11.859, 12.847], [10.922, 4.094, 10.419], [10.579, 7.05, 2.691], [0.998, 2.703, 11.18], [0.341, 5.127, 11.35], [3.874, 12.952, 9.803], [10.413, 13.114, 0.529], [7.85, 4.762, 12.105], [12.733, 10.562, 12.458], [0.092, 9.966, 1.237], [1.841, 11.747, 1.225], [4.891, 9.979, 11.893], [12.881, 4.941, 0.141], [2.887, 10.803, 10.577], [3.941, 5.442, 2.01], [4.476, 5.468, 7.452], [11.043, 3.45, 12.886], [3.903, 3.601, 9.069], [10.61, 5.24, 6.702], [8.789, 4.741, 5.069], [7.265, 13.026, 10.858], [8.899, 11.23, 1.294]], "S": [[5.772, 5.498, 11.656], [8.929, 7.929, 5.181], [8.842, 6.601, 11.217], [3.806, 12.163, 3.726], [2.511, 5.571, 11.903], [6.785, 10.12, 3.636], [12.813, 12.206, 8.539], [5.529, 2.179, 8.458], [8.647, 0.839, 13.336], [9.557, 0.062, 7.879], [10.528, 0.586, 2.547], [2.899, 13.184, 7.757], [0.391, 11.101, 5.113], [10.381, 10.288, 2.721], [7.595, 7.355, 1.711], [0.655, 13.367, 2.248], [6.972, 13.317, 3.006], [8.494, 2.547, 5.386], [11.973, 2.445, 9.367]], "Sb": [[1.641, 13.18, 4.534], [1.674, 2.694, 7.664], [8.94, 10.355, 4.763], [9.649, 11.776, 10.602], [11.35, 12.501, 6.598], [0.769, 10.52, 7.518], [4.846, 0.727, 6.558], [8.341, 1.661, 2.167], [4.713, 0.664, 2.613], [10.237, 2.448, 7.357], [6.726, 7.704, 4.042], [6.656, 7.376, 10.285]], "Te": [[4.49, 0.234, 13.273], [1.233, 12.305, 12.097], [8.672, 9.882, 8.732], [3.172, 8.845, 4.308], [0.132, 8.614, 10.916], [12.232, 8.595, 6.937], [6.112, 11.672, 8.903], [12.887, 1.586, 12.904], [8.497, 3.081, 10.039], [11.208, 8.206, 9.447], [7.027, 5.876, 7.885], [12.416, 1.468, 5.711], [2.313, 3.423, 1.511], [1.771, 8.071, 0.529], [3.456, 7.602, 8.702], [11.402, 7.098, 0.164], [0.628, 5.324, 7.362], [12.94, 6.969, 3.796], [3.198, 2.718, 5.273], [5.898, 4.161, 3.279], [9.243, 9.815, 12.657], [4.211, 9.364, 0.867], [4.357, 9.466, 6.83], [2.864, 6.112, 4.362]]}}, "structure_relaxed_by_dft": {"cubic_cell_side_angstrom": 13.519, "positions_angstrom": {"As": [[10.171, 4.514, 2.864], [8.139, 5.053, 1.451], [3.117, 3.456, 12.435], [12.576, 4.817, 5.444], [6.179, 12.049, 12.796], [10.89, 4.172, 10.448], [10.622, 6.988, 2.781], [0.996, 2.599, 11.355], [0.258, 5.065, 11.395], [3.792, 13.077, 9.806], [10.155, 12.711, 0.698], [7.962, 5.509, 11.526], [12.798, 9.775, 12.827], [0.41, 9.604, 1.509], [1.919, 11.608, 1.079], [4.94, 10.157, 11.762], [12.8, 5.067, 0.192], [2.827, 10.89, 10.589], [4.318, 5.29, 1.808], [4.009, 5.474, 7.462], [11.042, 3.554, 12.935], [3.644, 3.616, 9.144], [10.549, 5.302, 6.772], [8.887, 4.802, 4.989], [7.133, 13.181, 10.806], [8.484, 10.96, 1.283]], "S": [[5.839, 6.12, 11.289], [9.227, 7.982, 5.513], [8.863, 7.073, 10.217], [3.611, 12.207, 3.764], [2.457, 5.536, 11.716], [6.678, 9.776, 4.042], [12.991, 12.491, 8.439], [5.352, 2.267, 8.591], [8.71, 0.848, 0.06], [9.466, 0.235, 7.942], [10.465, 13.467, 2.822], [2.888, 13.331, 7.704], [0.307, 11.145, 4.979], [10.142, 10.01, 2.513], [7.63, 7.149, 2.041], [0.517, 13.144, 1.973], [6.878, 13.264, 3.179], [8.32, 2.72, 5.596], [11.905, 2.502, 9.428]], "Sb": [[1.406, 13.242, 4.274], [1.501, 2.646, 7.729], [8.955, 10.308, 4.71], [9.459, 11.782, 10.794], [11.236, 12.578, 6.703], [0.85, 10.762, 7.358], [4.917, 0.814, 6.641], [8.533, 1.454, 2.505], [4.676, 0.699, 2.668], [10.227, 2.591, 7.399], [7.029, 7.288, 4.529], [6.565, 7.757, 9.492]], "Te": [[4.335, 0.316, 13.359], [0.986, 12.059, 12.124], [9.003, 10.235, 8.528], [3.106, 8.648, 4.267], [0.571, 8.224, 11.225], [12.477, 8.671, 7.092], [5.966, 11.834, 8.895], [12.763, 1.637, 13.036], [8.446, 3.251, 10.029], [11.706, 8.973, 9.714], [6.647, 5.64, 7.598], [12.124, 1.55, 5.553], [2.407, 3.516, 1.448], [2.299, 7.926, 0.803], [3.343, 7.713, 8.772], [11.204, 7.171, 0.123], [0.644, 5.379, 7.459], [13.011, 6.968, 3.933], [3.156, 2.659, 5.369], [6.239, 3.75, 2.794], [8.658, 9.653, 12.519], [4.563, 9.453, 0.784], [4.46, 9.195, 6.632], [3.512, 5.896, 4.252]]}}, "run_times": ["a learned potential's quench at 0.5 K/ps in LAMMPS, 4 melts to a run, 4 runs (399 to 401 atoms): 4,748 to 5,291 s each on 4 vCPUs (AMD EPYC).", "a learned potential's quench of 6 small cells in LAMMPS (81 atoms): 152 s on 4 vCPUs (AMD EPYC).", "r²SCAN-D3 relaxation, 6 runs (81 atoms): 168 to 270 s each on 16 vCPUs (AMD EPYC, Intel Xeon).", "r²SCAN-D3 single point, 6 runs (81 atoms): 8 to 21 s each on 16 vCPUs (AMD EPYC, Intel Xeon).", "HSE06 single point, 6 runs (81 atoms): 24 to 40 s each on 16 vCPUs (AMD EPYC)."]}